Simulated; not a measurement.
{"formula": "Ag2AuZn", "space_group": "P4/mmm", "property": "Bader charges", "method": {"name": "r²SCAN, with Bader's analysis of the density", "program": "our DFT code", "known_error": "In our tests on over 100 crystals, our DFT code's and VASP's mean charges of an element differed by 0.01 e in the median, and by about 0.3 e at most, in perchlorates, where our DFT code's match a calculation with all the electrons."}, "notes": ["A Bader charge is not an oxidation state: in a salt it's usually smaller, and in an alloy it also counts how the atoms share the space.", "Our own script averages the atoms' charges, and gives any maximum of the density on a bond between two like atoms of a non-metal or metalloid to those atoms.", "Electrons between the atoms, as in an electride, count as an atom's unless the density has a maximum there.", "The values leave out spin–orbit coupling."], "caution": "The crystal's structure or ground state is in some doubt; see the notes after the results.", "values": {"mean_charges_e": {"Ag": 0.03, "Au": -0.53, "Zn": 0.48}, "mean_basin_volumes_Å3": {"Ag": 16.5, "Au": 20.3, "Zn": 12.9}}, "structure": {"cell": {"a": 3.964, "c": 4.205}, "sites": [["Ag", "2e", 0, 0.5, 0.5], ["Au", "1a", 0, 0, 0], ["Zn", "1c", 0.5, 0.5, 0]], "relaxed_in": "r²SCAN", "starting_structure": "a calculated one from the Alexandria database"}, "ground_state": {"method": "r²SCAN", "program": "our DFT code", "energy_above_hull_meV_per_atom": 33, "magnetic_order": "none"}, "notes_on_the_results": {"notes": ["The remaining notes are on the crystal's structure and ground state.", "The crystal's relaxation began in space group Pmmm with 4 atoms in the primitive cell, and ended within 0.03 Å of the higher symmetry of space group P4/mmm.", "Another structure of this formula, one from Alexandria in space group I4/mmm, lies 22 meV per atom below the crystal."]}, "run_times": {"this_property": ["Our DFT code, r²SCAN single point with Bader charges (4 atoms, 3,136 k-points): 47 s on 4 vCPUs (Intel Xeon)."]}}